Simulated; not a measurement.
{"material": "GaSb/Hg₀.₁₂₅Mg₀.₈₇₅Se on GaSb(110)", "family": "junctions between semiconductors of different families", "design": {"substrate": "GaSb", "face": "110", "first": "GaSb", "second": "Hg0.125Mg0.875Se"}, "junction": "GaSb/Hg₀.₁₂₅Mg₀.₈₇₅Se on GaSb(110)", "substrate": "GaSb", "face": "110", "method": "VASP. Each layer is strained to the substrate's lattice and relaxed in r²SCAN+rVV10. Its band edges are HSE06's, plus the shift that spin–orbit coupling gives the valence edge in r²SCAN. A superlattice of the two, relaxed in r²SCAN, lines them up. An alloy's conduction edge is the centre of its lowest unfolded valley. Its valence edge comes from the centre of its cell's three top levels, split again by the standard three-band formula, with its parents' calculated splitting under this strain and the cell's own strength of spin–orbit coupling.", "check_against_measurements": {"summary": "Against 14 measured junctions between families, the barrier for holes missed by 0.38 eV on average and by up to 0.75. Ten have germanium or its tin alloy as one side, six of them from one laboratory, and all ten steps came out too large in size. Only two join a III–V to a II–VI, and both came out about 0.2 eV too small. The other two, with silicon and copper chloride, came out 0.6 eV too small, and silicon-rich layers were left out of these rules after that was seen. Ten were measured on (001), where the offset depends on the interface's make-up, and all were calculated on (110). Barriers for electrons missed by 0.34 on average, their changes were no better than predicting none, and the gaps weren't scored.", "properties": {"barrier for holes": {"bar": "missed, with values 0.38 eV off on average against a bar of 0.34, though its error in a change is 0.17 where predicting no change has 0.49", "least_change_taken_as_resolved": "0.65 eV"}}, "failed": {"barrier for electrons": "an error in a change of 0.34 eV, against a bar of 0.17 and 0.33 for predicting no change"}}, "limits": "The atoms are at rest and the interfaces abrupt. Each layer is taken as coherent and uniform, whether or not it could be grown so. This method's gaps are mostly too small, by up to about 0.3 eV in cubic III–V compounds, 0.5 in cubic II–VI ones and 0.9 in ZnO, so it can close a narrow gap that is really open. Real interfaces between families mix and dope each other, which is left out. Against the centre of the top levels in cells of 256 atoms, in r²SCAN without spin–orbit coupling, an alloy's valence edge was mostly within 0.04 eV, but up to 0.12 too low in alloys of very unlike anions, whose highest, partly localised level lay up to 0.18 above it. The small cell also mixes the valleys, so the conduction edge can lie 0.3 eV above the cell's lowest level, and is then uncertain by about 0.1.", "definition": "A barrier is the step in energy that a carrier meets in passing from the first layer into the second, as the mean of the superlattice's two interfaces. For electrons it is the second layer's conduction edge less the first's, and for holes the first layer's valence edge less the second's.", "barriers_eV": {"HSE06": {"electrons": -0.217, "holes": 1.862}, "HSE06 with spin–orbit coupling": {"electrons": -0.217, "holes": 2.027}}, "alignment_as_calculated": "of type II, with electrons in the second layer and holes in the first, whose edges lie 0.38 eV apart (within the method's error of touching), though its smaller barrier is near enough to zero for the method's error to change the type", "first_layer": {"material": "GaSb", "cell": "four atoms", "unstrained_a_by_Vegards_law_A": 6.109, "mean_strain_in_plane_percent": 0.0, "strain_along_growth_axis_percent": 0.0, "mean_tensile_stress_in_plane_GPa": -0.1, "mean_bond_lengths_A": {"Ga–Sb": 2.645}, "band_gap_eV": {"HSE06": 0.815, "HSE06 with spin–orbit coupling": 0.593}, "HSE06_valleys_above_conduction_edge_eV": {"Γ": [-0.0], "L": [0.19, 0.19, 0.19, 0.19], "Δ": [0.55, 0.55, 0.55], "X": [0.6, 0.6, 0.6]}, "r2SCAN_splitting_of_top_two_valence_bands_eV": 0.0, "structure_before_relaxing": {"cell_A": [[4.32, 0.0, 0.0], [0.0, 6.109, 0.0], [0.0, 0.0, 4.32]], "symbols": ["Ga", "Sb", "Ga", "Sb"], "positions_A": [[0.0, 0.0, 1.08], [0.0, 1.527, 3.24], [2.16, 3.054, 3.24], [2.16, 4.582, 1.08]]}, "structure_after_relaxing": {"cell_A": [[4.32, 0.0, 0.0], [0.0, 6.109, 0.0], [0.0, 0.0, 4.32]], "symbols": ["Ga", "Sb", "Ga", "Sb"], "positions_A": [[0.0, 0.0, 1.08], [0.0, 1.527, 3.24], [2.16, 3.054, 3.24], [2.16, 4.582, 1.08]]}}, "second_layer": {"material": "Hg0.125Mg0.875Se", "cell": "one special quasirandom structure of 32 atoms", "unstrained_a_by_Vegards_law_A": 5.963, "mean_strain_in_plane_percent": 2.45, "strain_along_growth_axis_percent": -2.2, "mean_tensile_stress_in_plane_GPa": 2.1, "mean_bond_lengths_A": {"Hg–Se": 2.69, "Mg–Se": 2.595}, "band_gap_eV": {"HSE06": 2.46, "HSE06 with spin–orbit coupling": 2.404}, "HSE06_valleys_above_conduction_edge_eV": {"Γ": [0.0], "X": [1.43, 1.46, 1.44], "Δ": [1.6, 1.62, 1.58], "L": [1.77, 1.79, 1.97, 1.99]}, "splitting_of_top_two_valence_bands_from_its_parents_under_this_strain_eV": 0.191, "small_cells_own_highest_level_above_the_valence_edge_eV": 0.029, "structure_before_relaxing": {"cell_A": [[8.639, 0.0, 0.0], [0.0, 12.218, 0.0], [0.0, 0.0, 8.311]], "symbols": ["Hg", "Se", "Mg", "Se", "Mg", "Se", "Hg", "Se", "Mg", "Se", "Mg", "Se", "Mg", "Se", "Mg", "Se", "Mg", "Se", "Mg", "Se", "Mg", "Se", "Mg", "Se", "Mg", "Se", "Mg", "Se", "Mg", "Se", "Mg", "Se"], "positions_A": [[0.0, 0.0, 1.039], [0.0, 1.527, 3.117], [2.16, 3.054, 3.117], [2.16, 4.582, 1.039], [0.0, 0.0, 5.195], [0.0, 1.527, 7.273], [2.16, 3.054, 7.273], [2.16, 4.582, 5.195], [0.0, 6.109, 1.039], [0.0, 7.636, 3.117], [2.16, 9.164, 3.117], [2.16, 10.691, 1.039], [0.0, 6.109, 5.195], [0.0, 7.636, 7.273], [2.16, 9.164, 7.273], [2.16, 10.691, 5.195], [4.32, 0.0, 1.039], [4.32, 1.527, 3.117], [6.48, 3.054, 3.117], [6.48, 4.582, 1.039], [4.32, 0.0, 5.195], [4.32, 1.527, 7.273], [6.48, 3.054, 7.273], [6.48, 4.582, 5.195], [4.32, 6.109, 1.039], [4.32, 7.636, 3.117], [6.48, 9.164, 3.117], [6.48, 10.691, 1.039], [4.32, 6.109, 5.195], [4.32, 7.636, 7.273], [6.48, 9.164, 7.273], [6.48, 10.691, 5.195]]}, "structure_after_relaxing": {"cell_A": [[8.639, 0.0, 0.0], [0.0, 12.218, 0.0], [0.0, 0.0, 8.247]], "symbols": ["Hg", "Se", "Mg", "Se", "Mg", "Se", "Hg", "Se", "Mg", "Se", "Mg", "Se", "Mg", "Se", "Mg", "Se", "Mg", "Se", "Mg", "Se", "Mg", "Se", "Mg", "Se", "Mg", "Se", "Mg", "Se", "Mg", "Se", "Mg", "Se"], "positions_A": [[-0.005, -0.038, 1.061], [0.002, 1.609, 3.18], [2.184, 3.025, 3.092], [2.163, 4.651, 1.091], [-0.0, -0.073, 5.145], [-0.079, 1.549, 7.15], [2.159, 3.027, 7.191], [2.168, 4.68, 5.071], [-0.003, 6.086, 1.033], [-0.017, 7.67, 3.086], [2.146, 9.127, 3.1], [2.226, 10.665, 1.034], [-0.005, 6.108, 5.151], [0.021, 7.659, 7.22], [2.185, 9.13, 7.213], [2.167, 10.704, 5.156], [4.32, -0.023, 1.035], [4.322, 1.541, 3.095], [6.457, 3.034, 3.097], [6.478, 4.612, 1.042], [4.321, -0.035, 5.151], [4.389, 1.507, 7.213], [6.455, 3.081, 7.215], [6.475, 4.628, 5.147], [4.324, 6.088, 1.031], [4.308, 7.662, 3.088], [6.458, 9.127, 3.098], [6.407, 10.654, 1.034], [4.328, 6.113, 5.153], [4.34, 7.657, 7.219], [6.505, 9.129, 7.213], [6.475, 10.697, 5.152]]}}, "superlattice_before_relaxing": {"cell_A": [[8.639, 0.0, 0.0], [0.0, 12.218, 0.0], [0.0, 0.0, 33.773]], "symbols": ["Ga", "Sb", "Ga", "Sb", "Ga", "Sb", "Ga", "Sb", "Ga", "Sb", "Ga", "Sb", "Ga", "Sb", "Ga", "Sb", "Ga", "Sb", "Ga", "Sb", "Ga", "Sb", "Ga", "Sb", "Ga", "Sb", "Ga", "Sb", "Ga", "Sb", "Ga", "Sb", "Ga", "Sb", "Ga", "Sb", "Ga", "Sb", "Ga", "Sb", "Ga", "Sb", "Ga", "Sb", "Ga", "Sb", "Ga", "Sb", "Ga", "Sb", "Ga", "Sb", "Ga", "Sb", "Ga", "Sb", "Ga", "Sb", "Ga", "Sb", "Ga", "Sb", "Ga", "Sb", "Hg", "Se", "Mg", "Se", "Mg", "Se", "Hg", "Se", "Mg", "Se", "Mg", "Se", "Mg", "Se", "Mg", "Se", "Mg", "Se", "Mg", "Se", "Mg", "Se", "Mg", "Se", "Mg", "Se", "Mg", "Se", "Mg", "Se", "Mg", "Se", "Hg", "Se", "Mg", "Se", "Mg", "Se", "Hg", "Se", "Mg", "Se", "Mg", "Se", "Mg", "Se", "Mg", "Se", "Mg", "Se", "Mg", "Se", "Mg", "Se", "Mg", "Se", "Mg", "Se", "Mg", "Se", "Mg", "Se", "Mg", "Se"], "positions_A": [[0.0, -0.0, 1.08], [0.0, 1.527, 3.24], [2.16, 3.054, 3.24], [2.16, 4.582, 1.08], [0.0, -0.0, 5.4], [0.0, 1.527, 7.56], [2.16, 3.054, 7.56], [2.16, 4.582, 5.4], [0.0, -0.0, 9.719], [0.0, 1.527, 11.879], [2.16, 3.054, 11.879], [2.16, 4.582, 9.719], [0.0, -0.0, 14.039], [0.0, 1.527, 16.199], [2.16, 3.054, 16.199], [2.16, 4.582, 14.039], [0.0, 6.109, 1.08], [0.0, 7.636, 3.24], [2.16, 9.164, 3.24], [2.16, 10.691, 1.08], [0.0, 6.109, 5.4], [0.0, 7.636, 7.56], [2.16, 9.164, 7.56], [2.16, 10.691, 5.4], [0.0, 6.109, 9.719], [0.0, 7.636, 11.879], [2.16, 9.164, 11.879], [2.16, 10.691, 9.719], [0.0, 6.109, 14.039], [0.0, 7.636, 16.199], [2.16, 9.164, 16.199], [2.16, 10.691, 14.039], [4.32, -0.0, 1.08], [4.32, 1.527, 3.24], [6.48, 3.054, 3.24], [6.48, 4.582, 1.08], [4.32, -0.0, 5.4], [4.32, 1.527, 7.56], [6.48, 3.054, 7.56], [6.48, 4.582, 5.4], [4.32, -0.0, 9.719], [4.32, 1.527, 11.879], [6.48, 3.054, 11.879], [6.48, 4.582, 9.719], [4.32, -0.0, 14.039], [4.32, 1.527, 16.199], [6.48, 3.054, 16.199], [6.48, 4.582, 14.039], [4.32, 6.109, 1.08], [4.32, 7.636, 3.24], [6.48, 9.164, 3.24], [6.48, 10.691, 1.08], [4.32, 6.109, 5.4], [4.32, 7.636, 7.56], [6.48, 9.164, 7.56], [6.48, 10.691, 5.4], [4.32, 6.109, 9.719], [4.32, 7.636, 11.879], [6.48, 9.164, 11.879], [6.48, 10.691, 9.719], [4.32, 6.109, 14.039], [4.32, 7.636, 16.199], [6.48, 9.164, 16.199], [6.48, 10.691, 14.039], [8.634, 12.18, 18.34], [0.002, 1.609, 20.459], [2.184, 3.025, 20.371], [2.163, 4.651, 18.37], [8.639, 12.145, 22.423], [8.56, 1.549, 24.429], [2.159, 3.027, 24.47], [2.168, 4.68, 22.35], [8.637, 6.086, 18.312], [8.622, 7.67, 20.365], [2.146, 9.127, 20.378], [2.226, 10.665, 18.313], [8.634, 6.108, 22.429], [0.021, 7.659, 24.499], [2.185, 9.13, 24.492], [2.167, 10.704, 22.435], [4.32, 12.195, 18.314], [4.322, 1.541, 20.374], [6.457, 3.034, 20.376], [6.478, 4.612, 18.32], [4.321, 12.183, 22.43], [4.389, 1.507, 24.492], [6.455, 3.081, 24.494], [6.475, 4.628, 22.426], [4.324, 6.088, 18.309], [4.308, 7.662, 20.367], [6.458, 9.127, 20.377], [6.407, 10.654, 18.313], [4.328, 6.113, 22.432], [4.34, 7.657, 24.498], [6.505, 9.129, 24.491], [6.475, 10.697, 22.431], [8.634, 12.18, 26.587], [0.002, 1.609, 28.706], [2.184, 3.025, 28.618], [2.163, 4.651, 26.617], [8.639, 12.145, 30.671], [8.56, 1.549, 32.676], [2.159, 3.027, 32.717], [2.168, 4.68, 30.598], [8.637, 6.086, 26.559], [8.622, 7.67, 28.612], [2.146, 9.127, 28.626], [2.226, 10.665, 26.56], [8.634, 6.108, 30.677], [0.021, 7.659, 32.747], [2.185, 9.13, 32.739], [2.167, 10.704, 30.682], [4.32, 12.195, 26.561], [4.322, 1.541, 28.621], [6.457, 3.034, 28.623], [6.478, 4.612, 26.568], [4.321, 12.183, 30.678], [4.389, 1.507, 32.74], [6.455, 3.081, 32.741], [6.475, 4.628, 30.673], [4.324, 6.088, 26.557], [4.308, 7.662, 28.614], [6.458, 9.127, 28.624], [6.407, 10.654, 26.561], [4.328, 6.113, 30.679], [4.34, 7.657, 32.745], [6.505, 9.129, 32.739], [6.475, 10.697, 30.678]]}, "superlattice_after_relaxing": {"cell_A": [[8.639, 0.0, 0.0], [0.0, 12.218, 0.0], [0.0, 0.0, 33.773]], "symbols": ["Ga", "Sb", "Ga", "Sb", "Ga", "Sb", "Ga", "Sb", "Ga", "Sb", "Ga", "Sb", "Ga", "Sb", "Ga", "Sb", "Ga", "Sb", "Ga", "Sb", "Ga", "Sb", "Ga", "Sb", "Ga", "Sb", "Ga", "Sb", "Ga", "Sb", "Ga", "Sb", "Ga", "Sb", "Ga", "Sb", "Ga", "Sb", "Ga", "Sb", "Ga", "Sb", "Ga", "Sb", "Ga", "Sb", "Ga", "Sb", "Ga", "Sb", "Ga", "Sb", "Ga", "Sb", "Ga", "Sb", "Ga", "Sb", "Ga", "Sb", "Ga", "Sb", "Ga", "Sb", "Hg", "Se", "Mg", "Se", "Mg", "Se", "Hg", "Se", "Mg", "Se", "Mg", "Se", "Mg", "Se", "Mg", "Se", "Mg", "Se", "Mg", "Se", "Mg", "Se", "Mg", "Se", "Mg", "Se", "Mg", "Se", "Mg", "Se", "Mg", "Se", "Hg", "Se", "Mg", "Se", "Mg", "Se", "Hg", "Se", "Mg", "Se", "Mg", "Se", "Mg", "Se", "Mg", "Se", "Mg", "Se", "Mg", "Se", "Mg", "Se", "Mg", "Se", "Mg", "Se", "Mg", "Se", "Mg", "Se", "Mg", "Se"], "positions_A": [[-0.008, 0.085, 1.1], [-0.011, 1.721, 3.192], [2.162, 3.224, 3.304], [2.16, 4.813, 1.202], [0.002, 0.198, 5.363], [0.002, 1.723, 7.529], [2.161, 3.247, 7.595], [2.161, 4.772, 5.439], [-0.0, 0.192, 9.681], [0.001, 1.715, 11.839], [2.161, 3.244, 11.908], [2.16, 4.778, 9.748], [0.0, 0.166, 13.974], [0.002, 1.759, 16.072], [2.222, 3.194, 16.156], [2.166, 4.801, 14.054], [-0.06, 6.248, 1.117], [-0.005, 7.854, 3.224], [2.161, 9.389, 3.233], [2.159, 10.802, 1.021], [0.0, 6.301, 5.376], [0.002, 7.83, 7.543], [2.161, 9.359, 7.573], [2.161, 10.884, 5.41], [-0.0, 6.306, 9.708], [0.0, 7.831, 11.87], [2.159, 9.362, 11.909], [2.159, 10.883, 9.737], [0.0, 6.336, 14.049], [0.001, 7.748, 16.261], [2.171, 9.247, 16.186], [2.173, 10.88, 14.087], [4.328, 0.084, 1.092], [4.333, 1.719, 3.191], [6.48, 3.276, 3.245], [6.48, 4.668, 1.011], [4.319, 0.199, 5.367], [4.32, 1.72, 7.541], [6.48, 3.248, 7.575], [6.48, 4.775, 5.415], [4.321, 0.192, 9.702], [4.321, 1.718, 11.863], [6.481, 3.245, 11.904], [6.481, 4.775, 9.738], [4.321, 0.218, 14.033], [4.32, 1.615, 16.263], [6.421, 3.192, 16.163], [6.475, 4.799, 14.056], [4.38, 6.247, 1.118], [4.325, 7.853, 3.224], [6.479, 9.393, 3.26], [6.48, 10.782, 1.037], [4.32, 6.3, 5.375], [4.32, 7.829, 7.54], [6.48, 9.357, 7.579], [6.48, 10.892, 5.426], [4.321, 6.304, 9.702], [4.321, 7.839, 11.854], [6.482, 9.361, 11.91], [6.481, 10.883, 9.74], [4.321, 6.34, 14.02], [4.321, 7.725, 16.246], [6.471, 9.247, 16.184], [6.468, 10.88, 14.086], [8.644, 12.237, 18.127], [0.001, 1.422, 20.503], [2.162, 2.81, 20.38], [2.164, 4.447, 18.331], [8.64, 11.961, 22.434], [8.569, 1.35, 24.448], [2.166, 2.847, 24.457], [2.171, 4.503, 22.327], [8.641, 5.92, 18.387], [8.639, 7.478, 20.432], [2.157, 8.929, 20.372], [2.188, 10.531, 18.332], [8.626, 5.904, 22.472], [-0.004, 7.472, 24.517], [2.16, 8.932, 24.466], [2.166, 10.512, 22.419], [4.32, 12.007, 18.405], [4.322, 1.368, 20.443], [6.482, 2.819, 20.401], [6.479, 4.447, 18.344], [4.326, 11.976, 22.459], [4.395, 1.312, 24.511], [6.469, 2.876, 24.481], [6.473, 4.438, 22.423], [4.321, 5.925, 18.395], [4.327, 7.489, 20.431], [6.489, 8.933, 20.359], [6.456, 10.538, 18.325], [4.338, 5.916, 22.468], [4.319, 7.467, 24.517], [6.475, 8.934, 24.462], [6.48, 10.503, 22.409], [8.626, 11.973, 26.608], [-0.005, 1.423, 28.721], [2.172, 2.842, 28.603], [2.16, 4.474, 26.605], [8.645, 11.973, 30.689], [8.612, 1.36, 32.727], [2.153, 3.06, 32.93], [2.159, 4.484, 30.566], [8.628, 5.909, 26.575], [8.627, 7.48, 28.631], [2.162, 8.917, 28.591], [2.228, 10.462, 26.537], [8.637, 5.875, 30.66], [-0.004, 7.508, 32.712], [2.158, 8.98, 32.667], [2.16, 10.522, 30.607], [4.313, 12.012, 26.586], [4.318, 1.365, 28.633], [6.462, 2.851, 28.583], [6.477, 4.428, 26.541], [4.311, 11.985, 30.672], [4.344, 1.363, 32.717], [6.48, 2.835, 32.646], [6.475, 4.43, 30.622], [4.33, 5.91, 26.577], [4.327, 7.467, 28.643], [6.472, 8.931, 28.596], [6.391, 10.454, 26.537], [4.317, 5.874, 30.675], [4.322, 7.512, 32.718], [6.48, 8.988, 32.659], [6.477, 10.535, 30.608]]}, "run_times": ["r²SCAN+rVV10 relaxation of a strained layer in VASP, 2 runs (4 to 32 atoms): 118 to 4,640 s each on 16 vCPUs (AMD EPYC).", "r²SCAN and HSE06 levels of a strained layer in VASP, 2 runs (4 to 32 atoms): 167 to 1,046 s each on 16 vCPUs (AMD EPYC, Intel Xeon).", "r²SCAN levels of a strained layer, without and with spin–orbit coupling, in VASP, 2 runs (4 to 32 atoms): 142 to 732 s each on 16 vCPUs (AMD EPYC, Intel Xeon).", "r²SCAN relaxation of the superlattice in VASP (128 atoms): 3,285 s on 60 vCPUs (AMD EPYC)."]}